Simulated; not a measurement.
{"formula": "La2MnAgAs2O2", "space_group": "P-4m2", "property": "vacancy", "of": {"defect": "O vacancy", "site": ["O", "1d", 0, 0, 0.5], "charge": 0}, "method": {"name": "r²SCAN supercell, relaxed in a fixed cell", "program": "dft", "known_error": "In 25 pure metals the vacancy's energy was 0.3 eV from the measured one on average and up to 1.1 eV off, and O's in twelve oxides 0.8 eV and up to 1.9; no alloy or metallic compound was checked, and of magnetic compounds only two oxides, whose O vacancies were 0.3 and 0.9 eV too high."}, "notes": ["It is in a ferromagnetic supercell of 48 atoms that repeats every 9.3 Å.", "In the compound the chemical potential of O is at most its element's, and wherever it is lower, the vacancy costs less by as much.", "An element's sites are numbered in the order in which the structure lists them.", "The remaining notes are on the crystal's structure and ground state.", "r²SCAN can give a metal moments that are too large, or that the real one lacks, and can choose the wrong order."], "values": {"formation_energy_with_its_atom_put_in_its_element_eV": 4.55, "the_same_with_no_atom_moved_eV": 5.58, "element_as": "O₂ molecules", "change_of_net_moment_muB": 2.0}, "structure": {"cell": {"a": 4.142, "c": 9.135}, "sites": [["La", "2g", 0, 0.5, 0.3696], ["Mn", "1a", 0, 0, 0], ["Ag", "1b", 0.5, 0.5, 0], ["As", "2g", 0, 0.5, 0.8268], ["O", "1c", 0.5, 0.5, 0.5], ["O", "1d", 0, 0, 0.5]], "relaxed_in": "r²SCAN", "starting_structure": "a calculated one from the Open Quantum Materials Database"}, "ground_state": {"method": "r²SCAN", "program": "dft", "energy_above_hull_meV_per_atom": 36, "magnetic_order": "ferromagnetic"}, "notes_on_the_results": {"notes": ["Of the sites that DFT relaxed, the cheapest is O2.", "Relaxing moves the nearest atoms: 4 La by 0.23 Å outwards.", "A learned potential (PET-OMat) gave DFT its first guesses, and found no other low minimum by pushing the atoms around this vacancy. Also relaxed: O1, 0.02 eV higher (its largest move is La's 0.24 Å)."]}, "run_times": {"this_property": ["The learned potential PET-OMat, relaxations of a supercell with a vacancy (47 atoms, 2 defect positions): 29 s on 16 vCPUs (AMD EPYC).", "r²SCAN relaxation in a fixed cell, 3 runs (18 k-points, spin-polarised, 4 steps): from 94 s (47 atoms) to 1.8 min (48 atoms) on 16 vCPUs (AMD EPYC), summing to 5.0 min.", "r²SCAN single point, 5 runs (spin-polarised): from 68 s (8 atoms, 1,008 k-points) to 8.9 min (47 atoms, 168 k-points) on 16 vCPUs (AMD EPYC), summing to 21 min.", "r²SCAN single point (8 atoms, 108 k-points, spin-polarised): 36 s on 4 vCPUs (Intel Xeon).", "Together these used 7.1 vCPU-hours.", "Its runs, timed or not, include those on the perfect crystal, but not any shared ones behind its element's energy."]}}